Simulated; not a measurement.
{"formula": "C15H18O5S2", "space_group": "Cc", "property": "effective masses", "method": {"name": "r²SCAN+rVV10 without spin–orbit coupling or phonons, as the bare bands' conductivity masses, averaged over each edge's carriers at 300 K", "program": "The DFT code and BoltzTraP2 26.3.1"}, "notes": ["A carrier's mass is the harmonic mean over directions.", "The distance to the next band is the least at one k-point, among the states within 0.1 eV of the edge.", "A density-of-states mass gives the effective density of states at 300 K, and can lie under the conductivity mass where a band isn't parabolic.", "Values are capped at 50 mₑ. A heavier mass is only rough, and the interpolation's noise can make it far too light.", "Coordinates of k are in the reciprocal axes of the conventional cell.", "The remaining notes are on the crystal's structure and ground state.", "In a crystal of molecules, the gap in r²SCAN+rVV10 was typically 35 to 45% narrower than by G₀W₀ in our tests."], "caution": "Some of these results are doubtful; see the notes after them.", "structure": {"cell": {"a": 8.555, "b": 26.964, "c": 7.026, "beta": 115.83}, "sites": [["C", "4a", 0, 0.0437, 0], ["C", "4a", 0.0043, 0.3712, 0.1304], ["C", "4a", 0.0797, 0.2996, 0.3622], ["C", "4a", 0.1027, 0.4217, 0.1837], ["C", "4a", 0.1158, 0.4172, 0.5222], ["C", "4a", 0.1318, 0.3299, 0.2509], ["C", "4a", 0.2144, 0.4179, 0.417], ["C", "4a", 0.2717, 0.3189, 1.0098], ["C", "4a", 0.3038, 0.3261, 0.241], ["C", "4a", 0.3708, 0.1247, 0.7238], ["C", "4a", 0.4038, 0.4079, 0.4914], ["C", "4a", 0.4117, 0.2819, 0.3708], ["C", "4a", 0.4224, 0.3727, 0.3284], ["C", "4a", 0.427, 0.0794, 0.875], ["C", "4a", 0.4828, 0.3821, 0.7075], ["H", "4a", 0.0362, 0.2182, 0.8634], ["H", "4a", 0.1166, 0.1286, 0.2474], ["H", "4a", 0.1377, 0.0505, 0.0508], ["H", "4a", 0.1469, 0.2682, 0.4595], ["H", "4a", 0.1616, 0.4127, 0.6906], ["H", "4a", 0.1627, 0.4332, 0.0824], ["H", "4a", 0.1926, 0.2861, 0.9438], ["H", "4a", 0.2045, 0.3505, 0.911], ["H", "4a", 0.2371, 0.1206, 0.6063], ["H", "4a", 0.3446, 0.2473, 0.3015], ["H", "4a", 0.3362, 0.0692, 0.9382], ["H", "4a", 0.3964, 0.3142, 1.005], ["H", "4a", 0.4089, 0.3493, 0.7087], ["H", "4a", 0.4343, 0.2833, 0.5359], ["H", "4a", 0.442, 0.1362, 0.4603], ["H", "4a", 0.4482, 0.4744, 0.3457], ["H", "4a", 0.4847, 0.4078, 0.8288], ["H", "4a", 0.487, 0.4815, 0.6136], ["O", "4a", 0.0112, 0.4877, 0.7711], ["O", "4a", 0.0352, 0.1201, 0.7718], ["O", "4a", 0.2432, 0.2149, 0.711], ["O", "4a", 0.2803, 0.0356, 0.4864], ["O", "4a", 0.3934, 0.176, 0.0641], ["S", "4a", 0.3808, 0.183, 0.8538], ["S", "4a", 0.4373, 0.0351, 0.6815]], "relaxed_in": "r²SCAN+rVV10", "starting_structure": "a measured one from the Crystallography Open Database"}, "values": {"electron_mass_mₑ": 14, "electron_masses_by_direction_mₑ": {"at 3° from [10−1]": 7.0, "at 15° from [101]": 16, "along b": "over 50"}, "electron_density_of_states_mass_mₑ": 7.8, "effective_density_of_conduction_states_at_300_K_per_cm3": 5.5e+20, "conduction_bottom_at": "zone-boundary point k = (0, 1, 0)", "distance_to_the_next_conduction_band_eV": 0.0, "hole_mass_mₑ": 21, "hole_masses_by_direction_mₑ": {"at 2° from a": 8.4, "along b": "over 50", "at 2° from the normal to the ab plane": "over 50"}, "hole_density_of_states_mass_mₑ": 14, "effective_density_of_valence_states_at_300_K_per_cm3": 1.2e+21, "valence_top_at": "zone-boundary point k = (0, 1, 0)", "distance_to_the_next_valence_band_eV": 0.0}, "ground_state": {"method": "r²SCAN+rVV10", "program": "dft", "energy_above_hull_meV_per_atom": 232, "magnetic_order": "none"}, "notes_on_the_results": {"notes": ["Electrons, whose edge lies at the zone-boundary point k = (0, 1, 0): 7.03 mₑ at 3° from [10−1], 16.2 at 15° from [101] and 120 along b, with a harmonic mean of 14.2. Their density-of-states mass, with all bands and valleys, is 7.84 mₑ. At the edge's own wavevector, the next band lies 0.05 eV higher. Among the states within 0.1 eV of the edge, that vertical distance falls to zero.", "Holes, whose edge lies at the zone-boundary point k = (0, 1, 0): 8.37 mₑ at 2° from a, 58 along b and 130 at 2° from the normal to the ab plane, with a harmonic mean of 20.8. Their density-of-states mass, with all bands and valleys, is 13.5 mₑ. At the edge's own wavevector, the next band lies 0.05 eV lower. Among the states within 0.1 eV of the edge, that vertical distance falls to zero.", "A check of the slopes at some points suggests that the interpolation makes the holes about 9% too heavy.", "The remaining notes are on the crystal's structure and ground state.", "Its volume ends 5% smaller than in the measured structure from which it began. The calculation leaves out thermal and zero-point expansion."], "on_the_method": {"known_error": "We have no test on crystals of molecules or on bands as narrow as its electrons' and holes', whose masses depend strongly on the functional, and whose real carriers often hop as small polarons."}}, "run_times": {"this_property": ["r²SCAN+rVV10 single point with band energies, 4 runs (80 atoms, 15 k-points): from 45 s (bands at 32 k-points) to 7.8 min (bands at 320 k-points) on 16 vCPUs (Intel Xeon), summing to 17 min.", "BoltzTraP2, band interpolation and Boltzmann transport (80 atoms, 6 bands, 76 irreducible k-points): 2 s on 4 vCPUs (AMD EPYC).", "Together these used 4.6 vCPU-hours."]}}